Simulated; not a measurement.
{"material": "amorphous B₅₆N₄₄ at 2.359 g/cm³", "family": "covalent amorphous films", "design": {"base": "B", "second": "N", "second_percent": 44, "third": null, "third_percent": 0, "fourth": null, "fourth_percent": 0, "packing": 68}, "nominal_atomic_percent": {"B": 56.0, "N": 44.0}, "method": "One cell of this glass, which learned potentials quenched from the melt and DFT then relaxed. One cell's values scatter about the glass's. Springs hindered gas molecules from forming while it was hot, and where there is Si they also hinder any O from bonding to C or H. The density is an input. So fast a quench leaves far more dangling bonds than a real film has, and the composition may really crystallise or unmix. VASP then calculated the cells in r²SCAN+rVV10 at one k-point, without spin. A learned potential proposes how the ions follow a strain or a field, and directions in which it slides are pinned. That can leave one cell's modulus a fifth too high. The moduli are Voigt's averages, an upper bound. Neighbours are counted within 0.4 Å of the sum of their covalent radii but not across four-membered rings, and their means are over the atoms other than hydrogen. The mean bond length averages each kind of bond's median, and leaves out bonds to hydrogen. The formation energy is from the elements' crystals and molecules, with no correction. The electrons' responses are plain r²SCAN's. The spectrum is of independent electrons on a finer mesh, with the empty bands raised by HSE06's shift. The index is at 633 nm, from ε∞ in a finite field, with that spectrum's dispersion.", "check_against_measurements": {"summary": "Against measurements on deposited films, at their measured densities, this method's mean error, and its root-mean-square error in a change, were: Young's modulus 15% high and 31% (9 cases, and 4 with no value); index 31% high and 76% (10 cases, and 7 with no value); dielectric constant κ 4% low and 23% (13 cases, and 1 with no value). Over amorphous materials of all sorts, they were 1% high and 2% for 50 bond lengths, and 1% high and 13% for 53 coordination numbers. The index did no better than predicting no change. No formation energy or thermal conductivity was compared.", "properties": {"Young's modulus": {"bar": "missed, with an error in a change of 31%, against a bar of 22% and 143% for predicting no change", "least_change_taken_as_resolved": "37%"}, "dielectric constant κ": {"bar": "missed, with an error in a change of 23%, against a bar of 15% and 40% for predicting no change", "least_change_taken_as_resolved": "27%"}, "mean bond length": {"bar": "missed, with an error in a change of 2.7% among films, against a bar of 2% and 22% for predicting no change", "least_change_taken_as_resolved": "4%"}, "mean coordination number": {"bar": "missed, with an error in a change of 13% (15% among films), against a bar of 10% and 69% for predicting no change", "least_change_taken_as_resolved": "17%"}}, "failed": {"refractive index": "an error in a change of 76%, against a bar of 3.5% and 18% for predicting no change"}}, "atoms_in_the_cell": {"B": 56, "N": 44}, "density_g_per_cm3": 2.359, "youngs_modulus_gpa": 245.066, "mean_coordination": 3.28, "mean_bond_length_angstrom": 1.516, "formation_energy_ev_per_atom": -0.787, "pressure_gpa": 0.65, "static_dielectric_constant": 7.238, "refractive_index": 2.233, "bulk_modulus_gpa": 164.938, "shear_modulus_gpa": 97.841, "electronic_dielectric_constant": 4.816, "hse06_gap_between_levels_at_gamma_ev": 1.874, "failures": [], "structure_from_the_learned_potential": {"cubic_cell_side_angstrom": 9.51, "positions_angstrom": {"B": [[3.667, 2.112, 1.135], [6.651, 1.113, 7.576], [2.521, 8.207, 5.486], [8.941, 1.784, 6.824], [7.935, 8.342, 1.448], [6.693, 6.455, 7.978], [0.768, 1.829, 0.881], [1.521, 4.19, 5.232], [5.018, 4.738, 5.583], [5.297, 8.433, 8.337], [7.35, 7.062, 2.54], [1.764, 6.742, 1.2], [3.743, 5.192, 4.71], [4.724, 2.471, 6.694], [1.318, 5.456, 8.421], [9.054, 5.008, 3.119], [8.24, 8.499, 5.354], [9.02, 4.959, 6.719], [0.084, 7.262, 6.923], [1.209, 3.019, 3.059], [2.132, 6.645, 6.18], [0.228, 7.212, 2.489], [3.173, 8.364, 9.297], [6.666, 3.568, 7.556], [4.662, 6.625, 2.794], [0.508, 3.291, 8.345], [3.214, 3.616, 9.318], [3.304, 1.228, 8.151], [6.498, 2.907, 0.67], [7.34, 3.428, 2.884], [8.73, 3.526, 4.959], [6.321, 1.278, 2.43], [4.367, 9.295, 2.557], [6.785, 4.752, 0.348], [3.217, 4.497, 6.992], [0.852, 4.382, 1.084], [3.893, 4.829, 2.026], [5.105, 6.592, 0.354], [0.825, 8.843, 0.716], [2.517, 7.962, 3.2], [1.219, 9.333, 5.837], [2.719, 9.34, 6.839], [1.675, 1.374, 6.608], [3.834, 9.321, 5.489], [6.614, 6.326, 4.643], [3.407, 1.399, 6.323], [2.235, 1.675, 4.958], [7.78, 1.419, 4.447], [8.033, 6.459, 6.817], [7.178, 4.955, 6.691], [6.15, 9.275, 4.264], [2.244, 9.414, 4.277], [2.262, 0.867, 2.781], [8.588, 0.472, 9.069], [6.342, 0.501, 0.141], [6.06, 7.92, 6.108]], "N": [[7.174, 2.044, 3.257], [1.634, 6.965, 2.677], [6.03, 1.614, 1.041], [1.351, 6.662, 7.386], [7.584, 9.501, 4.578], [8.147, 4.109, 3.81], [0.671, 4.275, 2.522], [2.573, 5.183, 5.733], [6.113, 2.274, 6.963], [8.097, 1.046, 7.782], [4.462, 3.898, 6.643], [1.998, 8.028, 0.498], [6.327, 5.183, 5.473], [9.368, 8.264, 1.61], [5.292, 8.831, 5.326], [6.176, 6.68, 3.307], [8.665, 6.37, 2.886], [2.684, 4.549, 8.282], [6.377, 6.057, 9.347], [9.487, 8.455, 6.064], [7.563, 9.274, 0.404], [5.69, 0.15, 2.977], [4.532, 7.844, 9.415], [6.86, 3.948, 1.62], [8.494, 2.181, 5.441], [3.493, 0.906, 2.039], [3.906, 7.978, 2.857], [6.747, 3.605, 8.959], [0.726, 2.225, 7.326], [3.466, 2.182, 9.171], [3.056, 9.356, 8.257], [0.432, 0.616, 0.116], [5.826, 7.487, 7.415], [1.837, 2.979, 4.38], [1.26, 5.629, 0.464], [3.779, 5.368, 3.361], [7.383, 7.276, 5.576], [0.675, 3.141, 0.279], [0.097, 4.626, 7.999], [0.199, 4.435, 5.536], [1.219, 1.793, 2.284], [5.74, 0.286, 8.354], [4.494, 5.957, 1.426], [3.532, 3.626, 1.281]]}}, "structure_relaxed_by_dft": {"cubic_cell_side_angstrom": 9.51, "positions_angstrom": {"B": [[3.633, 2.107, 1.126], [6.638, 1.124, 7.55], [2.515, 8.232, 5.511], [8.932, 1.788, 6.814], [7.963, 8.344, 1.437], [6.697, 6.509, 8.019], [0.787, 1.825, 0.864], [1.507, 4.163, 5.236], [4.999, 4.828, 5.627], [5.311, 8.469, 8.347], [7.376, 7.06, 2.54], [1.807, 6.736, 1.232], [3.721, 5.298, 4.76], [4.725, 2.463, 6.641], [1.328, 5.473, 8.46], [9.057, 5.007, 3.12], [8.235, 8.504, 5.353], [9.118, 5.037, 6.738], [0.083, 7.266, 6.913], [1.207, 3.006, 3.055], [2.114, 6.648, 6.171], [0.235, 7.224, 2.513], [3.179, 8.379, 9.325], [6.65, 3.544, 7.523], [4.676, 6.619, 2.813], [0.538, 3.304, 8.343], [3.219, 3.621, 9.32], [3.236, 1.217, 8.165], [6.481, 2.885, 0.651], [7.312, 3.432, 2.886], [8.731, 3.508, 4.93], [6.334, 1.26, 2.423], [4.396, 9.276, 2.516], [6.751, 4.745, 0.338], [3.174, 4.488, 6.973], [0.871, 4.38, 1.092], [3.888, 4.822, 2.04], [5.091, 6.615, 0.375], [0.835, 8.847, 0.738], [2.523, 7.976, 3.184], [1.213, 9.353, 5.862], [2.724, 9.301, 6.857], [1.689, 1.387, 6.647], [3.866, 9.285, 5.538], [6.651, 6.296, 4.622], [3.416, 1.375, 6.308], [2.237, 1.642, 4.946], [7.754, 1.42, 4.449], [8.013, 6.428, 6.797], [7.143, 4.945, 6.664], [6.159, 9.209, 4.217], [2.239, 9.443, 4.291], [2.273, 0.846, 2.756], [8.591, 0.478, 9.059], [6.352, 0.47, 0.148], [6.067, 7.911, 6.111]], "N": [[7.118, 2.056, 3.286], [1.638, 6.967, 2.716], [6.071, 1.588, 1.036], [1.337, 6.687, 7.394], [7.57, 9.499, 4.582], [8.143, 4.107, 3.795], [0.668, 4.264, 2.526], [2.515, 5.21, 5.734], [6.11, 2.274, 6.897], [8.086, 1.092, 7.795], [4.385, 3.869, 6.538], [2.013, 8.024, 0.528], [6.346, 5.157, 5.465], [9.38, 8.295, 1.652], [5.3, 8.8, 5.318], [6.203, 6.68, 3.308], [8.671, 6.373, 2.894], [2.695, 4.559, 8.283], [6.375, 6.077, 9.363], [9.475, 8.47, 6.066], [7.577, 9.241, 0.374], [5.725, 0.097, 2.927], [4.548, 7.88, 9.426], [6.862, 3.93, 1.594], [8.496, 2.177, 5.432], [3.506, 0.883, 2.014], [3.916, 7.982, 2.87], [6.668, 3.608, 8.929], [0.719, 2.248, 7.309], [3.449, 2.184, 9.157], [3.01, 9.359, 8.286], [0.436, 0.609, 0.11], [5.84, 7.514, 7.428], [1.823, 2.957, 4.391], [1.264, 5.644, 0.488], [3.835, 5.316, 3.396], [7.39, 7.261, 5.58], [0.691, 3.142, 0.274], [0.116, 4.636, 8.009], [0.182, 4.431, 5.553], [1.242, 1.783, 2.271], [5.742, 0.31, 8.353], [4.452, 5.969, 1.426], [3.543, 3.616, 1.279]]}}, "run_times": ["melt and quenches on learned NEPs in LAMMPS, and an anneal on PET-MAD-S 1.6, 6 runs (100 atoms): 3,018 to 5,863 s each on 4 vCPUs (AMD EPYC, Intel Xeon).", "r²SCAN+rVV10 relaxation in VASP, 6 runs (100 atoms): 326 to 1,897 s each on 16 vCPUs (AMD EPYC, Intel Xeon).", "r²SCAN response to a field in VASP, 4 runs (100 atoms): 648 to 1,225 s each on 16 vCPUs (AMD EPYC).", "r²SCAN+rVV10 force constants in VASP, 4 runs (100 atoms): 297 to 523 s each on 16 vCPUs (AMD EPYC, Intel Xeon).", "r²SCAN+rVV10 elastic constants in VASP, 5 runs (100 atoms): 620 to 875 s each on 16 vCPUs (AMD EPYC).", "HSE06 levels in VASP, 4 runs (100 atoms): 44 to 73 s each on 16 vCPUs (AMD EPYC).", "r²SCAN optical spectrum in VASP, 4 runs (100 atoms): 147 to 400 s each on 16 vCPUs (AMD EPYC).", "r²SCAN response to a field in VASP (again, by damped steps, as the Born charges had missed their sum rule) (100 atoms): 1,436 s on 16 vCPUs (AMD EPYC)."]}